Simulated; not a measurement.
{"fragment": "C2H5", "formula": "C2H5", "face": "Co(0001)", "about": "Part of a network of reactions for the thermal atomic layer deposition of Co on itself. The slab was cut from the crystal at rev-vdW-DF2's lattice (a = 2.478, c = 4.003 Å), and is 6.0 Å thick, with its lowest 50% of atoms held. It's a magnet in rev-vdW-DF2, with up to 1.7 μB on an atom, and the learned potentials that proposed its structures take no spin. In rev-vdW-DF2's tests of this slab with Cl, CO and an adatom, a finer k-mesh than the energies' moved an energy of adsorption by up to 0.02 eV (1.2%), a wider cell (where the site was the same) by 0.01 eV (0.7%), and more held layers by 0.02 eV (0.9%), where the percentages are of those energies' mean size. r²SCAN+rVV10 makes the clean slab a stronger magnet than rev-vdW-DF2 does (1.80 μB an atom against 1.67), and can stand apart on it: counted from CH₄ and H₂, it puts a C atom 0.67 eV higher, against at most 0.13 on the pure metals without spin.", "method": "Plane-wave PAW DFT. rev-vdW-DF2 made the structures and vibrations, from starts that learned potentials proposed, and r²SCAN+rVV10, optB88-vdW and RPBE are single points on those structures. optB88-vdW is close kin to rev-vdW-DF2, so their agreement shows little, and RPBE has no dispersion, so it binds large fragments too weakly. A star marks what is adsorbed. Each fragment is alone in its cell on a clean face, where a film that grows is crowded and rough. Energies are electronic, with no zero-point energy unless they say so. The slab is Co64, with its lowest 32 atoms held, in a cell of 0.85 nm² by 22.5 Å, with a dipole correction. Its k-mesh is 2×2 shifted for structures and 3×3 shifted for energies, which are extrapolated from a Gaussian smearing of 0.2 eV. Each energy had a search for lower electronic states. rev-vdW-DF2's also tested for a magnet, and the other methods have spin only where it found one. Free molecules and solids were relaxed in rev-vdW-DF2 too, in cells and meshes of their own, and each method has one cutoff for them and the slab. Atoms count as bonded within 1.22 times the sum of their covalent radii plus 0.1 Å, and hollows of different stacking aren't told apart. Wavenumbers are with the slab held still, so by the reduced mass the stretch of a bond to one of its atoms is too low, by up to about half where that atom is much the lighter.", "search": "The learned potential PET-MAD relaxed 40 starts, which were made by docking it at random sites. It then tried 16 changes to the lowest. Another learned potential relaxed 96 more starts. DFT relaxed 5 of the proposed structures.", "known_errors": ["Against 9 binding energies of H, O and small molecules on Ru, Rh and Ir, derived from measurements, the mean absolute error was 0.33 eV (29% of the mean size) in rev-vdW-DF2, 0.49 (43%) in r²SCAN+rVV10, 0.33 (29%) in optB88-vdW and 0.29 (25%) in RPBE. In rev-vdW-DF2, all of them were too strong. RPBE's error is mostly that of NH₃ and two alkanes, which it binds too weakly or not at all. In rev-vdW-DF2, 7 differences between them of over 0.2 eV (0.61 on average) were 25% off, and 100% had the right sign. So rev-vdW-DF2 missed our pass mark (0.2 eV and 25%, with differences under 50% off and 85% right in sign). Trends between faces are barely tested. No measured case had a halogen, a precursor or a large ligand, or was on Mo or a compound.", "A random 75 early fragments were searched again, about three times as hard and from another seed. In rev-vdW-DF2 that found a state over 0.1 eV lower (3% of a mean formation energy) in 6 of them, by at most 0.8 eV. The larger ones among them had had about 50 to 65 starts on PET-MAD, where later ones have 112."], "first_starts_that_became_something_else_on_PET-MAD": {"C2H4* + H*": 2}, "formation_energy_eV": {"reaction": "2 CH4(g) → C2H5* + 1.5 H2(g)", "rev-vdW-DF2": 1.0, "r²SCAN+rVV10": 0.92, "optB88-vdW": 1.09, "RPBE": 1.99, "range": "1.07 eV, 86% of their mean size (0.17 eV without RPBE)", "signs": "agree"}, "in_rev-vdW-DF2": {"bonded": "C to 3 Co; C to 1 Co", "bonds_to_the_slab_Å": {"C1–Co(s)": [2.15, 2.15, 2.16], "C4–Co(s)": [2.35]}, "own_bonds_Å": {"C1–H2": 1.13, "C1–H3": 1.13, "C1–C4": 1.53, "C4–H5": 1.1, "C4–H6": 1.15, "C4–H7": 1.1}, "bader_charge_e": -0.31, "bader_charges_e": {"C1": -0.36, "H2": 0.01, "H3": 0.01, "C4": -0.03, "H5": 0.04, "H6": -0.02, "H7": 0.04}, "work_function_eV": {"clean": 5.21, "with_it": 4.42}, "d_band_centre_of_the_bonded_atoms_when_clean_eV": -1.39, "moment_of_the_cell_μB": {"clean": 106.89, "with_it": 106.32}, "largest_move_of_a_slab_atom_Å": 0.14, "wavenumbers_cm-1": "108 137 216 219 263 328 558 929 931 999 1128 1149 1278 1326 1385 1468 2388 2636 2664 2959 3025", "poses_and_their_eV_above_it_on_the_structures_mesh": [["C to 3 Co; C to 1 Co", 0.0], ["C to 3 Co", 0.0]], "structure_Å": "C1 0.00 0.00 1.66; H2 -0.10 1.09 1.95; H3 -0.99 -0.45 1.95; C4 1.12 -0.65 2.47; H5 1.65 0.09 3.09; H6 1.96 -1.13 1.86; H7 0.75 -1.48 3.09; Co(s) -1.17 -0.78 0.04; Co(s) 0.09 1.40 0.04; Co(s) 1.32 -0.76 0.14"}, "run_times": ["a search for a fragment's poses with the learned potential PET-MAD (71 atoms): 140 s on 16 vCPUs (AMD EPYC).", "relaxations with a learned potential, and not DFT (71 atoms): 14 s on one shared H100.", "rev-vdW-DF2 relaxation of a slab, 6 runs (64 to 71 atoms): 82 to 488 s each on 16 vCPUs (AMD EPYC, Intel Xeon).", "rev-vdW-DF2 single point on a slab, with a search for lower electronic states, 3 runs (64 to 71 atoms): 138 to 294 s each on 16 vCPUs (AMD EPYC, Intel Xeon).", "r²SCAN+rVV10 single point on a slab, with a search for lower electronic states, 2 runs (64 to 71 atoms): 241 to 406 s each on 16 vCPUs (AMD EPYC, Intel Xeon).", "optB88-vdW single point on a slab, with a search for lower electronic states, 2 runs (64 to 71 atoms): 166 to 277 s each on 16 vCPUs (AMD EPYC, Intel Xeon).", "RPBE single point on a slab, with a search for lower electronic states, 2 runs (64 to 71 atoms): 124 to 145 s each on 16 vCPUs (AMD EPYC).", "rev-vdW-DF2 force constants of an adsorbate by finite differences in the DFT code, 2 runs (71 atoms): 1,006 to 1,198 s each on 16 vCPUs (Intel Xeon)."]}